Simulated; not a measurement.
{"material": "P2₁/c MoO₂(010) on I4/mcm CuAl₂(110)", "family": "joints between two conductors", "design": {"substrate": "CuAl2", "film": "MoO2", "fit": 1}, "method": "One abrupt interface between two stoichiometric slabs in vacuum, at 0 K, with the film strained to the substrate. Each crystal was relaxed beforehand in r²SCAN+rVV10 in VASP. The learned potential PET-MAD ranked its faces and endings, and with D3 chose the arrangement, and but for a ferromagnet set the film's thinning and inner displacements and each slab's far face, which DFT holds as they are. r²SCAN+rVV10 in our DFT code (PAW, 480 eV, dipole correction) relaxed up to 6 Å on each side of the interface, and the same atoms of each slab alone, for up to three pairs of endings. The values are those of the pair with the highest work of separation less what its two cuts cost in the potential.", "check_against_measurements": {"summary": "The works were compared with published values for 30 pairs. The 6 pairs of solid elements, whose values rest on estimated surface energies, were 0.27 J/m² off (root mean square), but the 24 of a metal on a carbide, nitride or boride, mostly measured as liquid drops and then raised by 28% (the median by which the solid metals' calculated surface energies exceed their liquids' measured surface tensions), were 1.3 J/m² too high on average, and their differences hardly beat predicting none (1.15 against 1.26 J/m²). The work functions of 41 faces, nearly all of elements, were 0.31 eV off, and 0.11 eV too low on average. Works between other compounds, and the distance, are unchecked. About a fifth of the library was added after this comparison: most of its magnets, ordered alloys and semimetals, every crystal of over 24 atoms, and those with Pr, Nd or a noble gas.", "properties": {"work of separation": {"bar": "missed, with an error in a change of 1.18 J/m², against a bar of 0.45 and 1.44 for predicting no change", "least_change_taken_as_resolved": "1.45 J/m²"}, "contact potential": {"bar": "missed, with an error in a change of 0.41 eV, against a bar of 0.30 and 0.82 for predicting no change", "least_change_taken_as_resolved": "0.45 eV"}}}, "known_limit": "Where a line on other endings gives only their values, their warnings weren't printed. Such an ending may have a field, charge in its bands, next to no gap or rearranged atoms, as about half of those in a test of junctions did.", "warnings": ["Nothing tests whether the two crystals would react, or whether this interface could be grown. Other faces, endings or oxygen contents can give very different values."], "substrate": {"formula": "CuAl2", "space_group": "I4/mcm", "lattice_lengths_A": [5.99, 5.99, 4.791], "face": "(110)", "cells_in_the_ending": 1, "outer_planes_before_relaxing": "Al₂, Al at 1.3 Å, Cu₂ at 2.1 Å, Al at 2.9 Å", "bare_work_function_eV": 4.51}, "film": {"formula": "MoO2", "space_group": "P2_1/c", "lattice_lengths_A": [5.534, 4.865, 5.636], "face": "(010)", "cells_in_the_ending": 1, "outer_planes_before_relaxing": "O₂, Mo₂ at 1.1 Å, O₂ at 2.1 Å, O₂ at 2.5 Å", "bare_work_function_eV": 6.14}, "fit": "3 cells of MoO₂(010) on 4 of CuAl₂(110), with [201] along [001], in 81.2 Å² and 162 atoms; the film is strained by +0.5% and −0.2% in the plane and −0.3% along its normal", "values": {"work_of_separation_J_per_m2": 2.49, "shortest_distance_across_A": 1.81, "contact_potential_eV": 1.63}, "standard_errors": {}, "definitions": {"work_of_separation_J_per_m2": "The energy to part the interface into two relaxed slabs, with the film still strained.", "shortest_distance_across_A": "The shortest distance between an atom of the substrate and one of the film.", "contact_potential_eV": "The film's work function less the substrate's, on the bare faces that join."}, "search": ["the learned potential PET-MAD, with D3's dispersion, relaxed 32 placings of 2 pairs of endings, and has a work of separation of 2.26 J/m² for this one", "CuAl₂ ends, before relaxing and in one cell of its face, in Al₂, Al at 1.3 Å, Cu₂ at 2.1 Å, Al at 2.9 Å", "MoO₂ ends, before relaxing and in one cell of its face, in O₂, Mo₂ at 1.1 Å, O₂ at 2.1 Å, O₂ at 2.5 Å"], "other_endings": ["in the same DFT with CuAl₂ ending in Al, Cu₂ at 0.8 Å, Al at 1.5 Å, Al₂ at 2.9 Å, which ranks 1.05 J/m² behind: contact potential +1.68 eV and work of separation 1.44 J/m²"], "bonding": "shortest distance across 1.81 Å (O–Al, the film's atom first); contacts within 1.17 times their covalent radii and 0.7 Å of both atoms' shortest: O–Al 16.0 per nm² at 1.81–2.07 Å, Mo–Al 2.5 per nm² at 3.05–3.09 Å", "structure": {"cell_A": [[9.582, 0.0, 0.0], [4.791, 8.471, 0.0], [0.0, 0.0, 38.4]], "symbols": "Al Cu Cu Al Al Al Al Cu Cu Al Al Al Al Cu Cu Al Al Al Al Cu Cu Al Al Al Al Cu Cu Al Al Al Al Cu Cu Al Al Al Al Cu Cu Al Al Al Al Cu Cu Al Al Al Al Cu Cu Al Al Al Al Cu Cu Al Al Al Al Cu Cu Al Al Al Al Cu Cu Al Al Al O O Mo Mo O O O O Mo Mo O O O O Mo Mo O O O O Mo Mo O O O O Mo Mo O O O O Mo Mo O O O O Mo Mo O O O O Mo Mo O O O O Mo Mo O O O O Mo Mo O O O O Mo Mo O O O O Mo Mo O O O O Mo Mo O O O O Mo Mo O O O O Mo Mo O O", "substrate_atoms": 72, "positions_from_the_learned_potential_A": [[4.79, 2.12, 7.22], [3.59, 4.24, 7.66], [5.99, 4.24, 7.66], [2.4, 2.12, 8.37], [4.79, 3.49, 9.76], [4.79, 0.75, 9.76], [2.4, 2.12, 11.1], [5.99, 4.24, 11.85], [3.59, 4.24, 11.85], [4.79, 2.12, 12.62], [2.4, 3.47, 13.97], [2.37, 0.76, 13.97], [4.55, 2.14, 15.35], [3.56, 4.24, 16.19], [5.9, 4.19, 16.05], [2.32, 2.12, 17.53], [4.84, 3.72, 18.53], [4.82, 0.67, 17.91], [7.18, 6.36, 7.22], [1.2, 0.0, 7.66], [3.59, 0.0, 7.66], [4.79, 6.35, 8.37], [7.19, 7.72, 9.76], [7.19, 4.99, 9.76], [4.79, 6.35, 11.1], [3.59, 0.0, 11.85], [1.2, 0.0, 11.85], [7.19, 6.35, 12.62], [4.8, 7.72, 13.97], [4.76, 5.0, 13.96], [6.96, 6.37, 15.35], [5.97, 8.45, 16.26], [8.3, 8.42, 16.03], [4.65, 6.27, 17.26], [7.25, 7.92, 18.51], [7.19, 4.88, 17.96], [9.58, 2.12, 7.22], [8.38, 4.24, 7.66], [10.78, 4.24, 7.66], [7.19, 2.12, 8.37], [9.58, 3.49, 9.76], [9.58, 0.75, 9.76], [7.19, 2.12, 11.1], [10.78, 4.24, 11.85], [8.38, 4.24, 11.85], [9.58, 2.12, 12.62], [7.16, 3.48, 13.9], [7.23, 0.77, 13.9], [9.77, 2.08, 15.32], [8.35, 4.29, 15.91], [10.8, 4.23, 16.05], [7.2, 2.13, 16.35], [9.42, 3.46, 17.9], [9.48, 0.81, 18.45], [11.97, 6.36, 7.22], [5.99, 0.0, 7.66], [8.39, 0.0, 7.66], [9.58, 6.35, 8.37], [11.98, 7.72, 9.76], [11.98, 4.99, 9.76], [9.58, 6.35, 11.1], [8.38, 0.0, 11.85], [5.99, 0.0, 11.85], [11.98, 6.35, 12.62], [9.57, 7.71, 13.9], [9.61, 5.0, 13.9], [12.12, 6.33, 15.3], [5.98, 0.04, 15.91], [13.22, 8.46, 16.08], [9.58, 6.37, 16.37], [11.81, 7.74, 17.96], [11.85, 5.06, 18.37], [4.62, 0.71, 31.18], [11.64, 7.36, 30.9], [5.82, 5.77, 29.82], [13.12, 6.98, 29.74], [7.68, 5.88, 28.94], [10.05, 4.61, 28.86], [10.04, 7.39, 28.53], [12.43, 5.8, 28.46], [8.43, 6.98, 27.41], [10.62, 5.84, 27.35], [6.6, 7.0, 26.45], [9.0, 5.41, 26.34], [9.0, 8.25, 26.08], [11.4, 7.01, 25.99], [5.83, 5.84, 25.02], [13.2, 6.96, 24.95], [7.65, 5.8, 24.01], [10.04, 4.57, 23.9], [10.06, 7.4, 23.64], [12.42, 5.83, 23.54], [8.4, 6.97, 22.61], [10.62, 5.84, 22.53], [6.64, 6.96, 21.61], [9.02, 5.5, 21.44], [9.03, 8.25, 21.19], [11.37, 7.0, 21.05], [5.81, 5.82, 20.09], [13.25, 6.95, 20.04], [7.66, 6.24, 19.05], [10.25, 4.68, 19.12], [4.62, 6.35, 31.18], [6.85, 4.54, 30.9], [10.61, 2.95, 29.82], [8.33, 4.16, 29.74], [2.88, 3.06, 28.94], [5.26, 1.78, 28.86], [5.25, 4.56, 28.53], [7.64, 2.97, 28.46], [3.64, 4.16, 27.41], [5.83, 3.01, 27.35], [11.39, 4.18, 26.45], [4.21, 2.58, 26.34], [4.2, 5.43, 26.08], [6.61, 4.18, 25.99], [10.62, 3.02, 25.02], [8.41, 4.13, 24.95], [2.84, 2.99, 24.02], [5.26, 1.75, 23.91], [5.25, 4.59, 23.65], [7.64, 2.98, 23.54], [3.6, 4.16, 22.59], [5.81, 3.03, 22.54], [11.4, 4.15, 21.58], [4.18, 2.62, 21.51], [4.2, 5.38, 21.18], [6.62, 4.16, 21.09], [10.62, 2.93, 20.18], [8.44, 4.18, 20.2], [3.01, 3.33, 18.99], [5.33, 2.05, 19.04], [9.42, 3.53, 31.18], [2.06, 1.71, 30.9], [5.82, 0.12, 29.82], [3.54, 1.33, 29.74], [7.68, 0.23, 28.94], [5.26, 7.43, 28.86], [10.04, 1.74, 28.53], [2.85, 0.15, 28.46], [8.43, 1.34, 27.41], [1.03, 0.19, 27.35], [6.6, 1.36, 26.45], [13.79, 8.23, 26.34], [9.0, 2.6, 26.08], [1.82, 1.36, 25.99], [5.83, 0.2, 25.02], [3.62, 1.31, 24.95], [7.64, 0.16, 24.03], [5.26, 7.39, 23.93], [10.04, 1.73, 23.64], [2.85, 0.15, 23.55], [8.41, 1.29, 22.63], [1.02, 0.15, 22.52], [6.64, 1.43, 21.58], [13.73, 8.18, 21.54], [8.97, 2.56, 21.18], [1.79, 1.27, 21.1], [5.88, 0.23, 20.25], [3.62, 1.35, 20.08], [7.87, 0.36, 19.2], [5.5, 7.78, 19.21]], "relaxed_positions_A": [[4.79, 2.12, 7.22], [3.59, 4.24, 7.66], [5.99, 4.24, 7.66], [2.4, 2.12, 8.37], [4.79, 3.49, 9.76], [4.79, 0.75, 9.76], [2.4, 2.12, 11.1], [5.99, 4.24, 11.85], [3.59, 4.24, 11.85], [4.79, 2.12, 12.62], [2.41, 3.46, 13.96], [2.37, 0.76, 13.95], [4.55, 2.14, 15.33], [3.54, 4.24, 16.2], [5.88, 4.17, 16.04], [2.34, 2.15, 17.29], [4.76, 3.74, 18.64], [4.8, 0.7, 17.88], [7.18, 6.36, 7.22], [1.2, 0.0, 7.66], [3.59, 0.0, 7.66], [4.79, 6.35, 8.37], [7.19, 7.72, 9.76], [7.19, 4.99, 9.76], [4.79, 6.35, 11.1], [3.59, 0.0, 11.85], [1.2, 0.0, 11.85], [7.19, 6.35, 12.62], [4.81, 7.7, 13.97], [4.76, 5.0, 13.95], [6.94, 6.38, 15.35], [5.96, 8.48, 16.25], [8.29, 8.42, 16.04], [4.67, 6.27, 17.23], [7.24, 7.92, 18.57], [7.13, 4.91, 17.93], [9.58, 2.12, 7.22], [8.38, 4.24, 7.66], [10.78, 4.24, 7.66], [7.19, 2.12, 8.37], [9.58, 3.49, 9.76], [9.58, 0.75, 9.76], [7.19, 2.12, 11.1], [10.78, 4.24, 11.85], [8.38, 4.24, 11.85], [9.58, 2.12, 12.62], [7.16, 3.48, 13.88], [7.24, 0.77, 13.89], [9.7, 2.07, 15.27], [8.33, 4.32, 15.89], [10.78, 4.2, 16.05], [7.18, 2.13, 16.36], [9.39, 3.42, 17.87], [9.4, 0.76, 18.35], [11.97, 6.36, 7.22], [5.99, 0.0, 7.66], [8.39, 0.0, 7.66], [9.58, 6.35, 8.37], [11.98, 7.72, 9.76], [11.98, 4.99, 9.76], [9.58, 6.35, 11.1], [8.38, 0.0, 11.85], [5.99, 0.0, 11.85], [11.98, 6.35, 12.62], [9.56, 7.71, 13.88], [9.63, 5.01, 13.89], [12.08, 6.31, 15.27], [5.97, 0.06, 15.89], [13.2, 8.44, 16.06], [9.58, 6.37, 16.37], [11.78, 7.71, 17.93], [11.86, 5.03, 18.37], [4.61, 0.73, 31.19], [11.63, 7.38, 30.92], [5.81, 5.79, 29.84], [13.11, 7.0, 29.75], [7.67, 5.9, 28.95], [10.04, 4.63, 28.88], [10.03, 7.41, 28.55], [12.42, 5.82, 28.47], [8.42, 7.01, 27.43], [10.61, 5.86, 27.37], [6.59, 7.03, 26.47], [8.99, 5.43, 26.36], [8.99, 8.27, 26.1], [11.4, 7.03, 26.01], [5.82, 5.87, 25.04], [13.19, 6.98, 24.96], [7.63, 5.83, 24.05], [10.04, 4.61, 23.93], [10.04, 7.43, 23.66], [12.41, 5.86, 23.54], [8.38, 7.0, 22.62], [10.61, 5.88, 22.55], [6.62, 6.98, 21.63], [8.97, 5.47, 21.51], [9.0, 8.24, 21.21], [11.32, 7.0, 21.04], [5.79, 5.82, 20.07], [13.24, 6.94, 20.03], [7.67, 6.21, 19.08], [10.23, 4.64, 19.09], [4.61, 6.38, 31.19], [6.84, 4.56, 30.92], [10.6, 2.97, 29.84], [8.32, 4.18, 29.75], [2.87, 3.08, 28.95], [5.25, 1.81, 28.88], [5.24, 4.59, 28.55], [7.63, 3.0, 28.47], [3.63, 4.18, 27.43], [5.82, 3.04, 27.37], [11.38, 4.2, 26.47], [4.2, 2.6, 26.36], [4.19, 5.45, 26.1], [6.6, 4.21, 26.01], [10.61, 3.04, 25.04], [8.4, 4.16, 24.96], [2.84, 3.02, 24.04], [5.24, 1.78, 23.92], [5.25, 4.61, 23.67], [7.63, 3.0, 23.54], [3.63, 4.19, 22.61], [5.81, 3.06, 22.55], [11.39, 4.2, 21.59], [4.16, 2.66, 21.5], [4.18, 5.39, 21.2], [6.61, 4.16, 21.1], [10.59, 3.0, 20.29], [8.45, 4.2, 20.23], [2.91, 3.2, 18.98], [5.33, 2.05, 19.02], [9.41, 3.55, 31.19], [2.05, 1.74, 30.92], [5.81, 0.14, 29.84], [3.53, 1.35, 29.75], [7.67, 0.26, 28.95], [5.25, 7.45, 28.88], [10.03, 1.76, 28.55], [2.84, 0.17, 28.47], [8.42, 1.36, 27.43], [1.02, 0.21, 27.37], [6.59, 1.38, 26.47], [13.78, 8.25, 26.36], [8.99, 2.63, 26.1], [1.81, 1.38, 26.01], [5.82, 0.22, 25.04], [3.61, 1.33, 24.96], [7.63, 0.18, 24.06], [5.25, 7.42, 23.95], [10.03, 1.76, 23.65], [2.83, 0.18, 23.55], [8.4, 1.29, 22.65], [1.0, 0.17, 22.54], [6.63, 1.42, 21.59], [13.7, 8.19, 21.56], [8.96, 2.57, 21.22], [1.76, 1.32, 21.09], [5.86, 0.24, 20.26], [3.66, 1.3, 20.12], [7.82, 0.35, 19.2], [5.49, 7.85, 19.22]], "largest_force_eV_per_A": 0.048}, "run_times": ["structure search with the learned potential PET-MAD and D3 (162 atoms): 472 s on 16 vCPUs (AMD EPYC).", "r²SCAN+rVV10 relaxation of a slab in our DFT code, 5 runs (72 to 162 atoms): 38 to 419 s each on 16 vCPUs (AMD EPYC, Intel Xeon).", "r²SCAN+rVV10 single point of a slab in our DFT code, 5 runs (72 to 162 atoms): 28 to 326 s each on 16 vCPUs (AMD EPYC, Intel Xeon)."]}